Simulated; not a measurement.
{"formula": "HfMoN2", "space_group": "Pnma", "property": "Bader charges", "method": {"name": "r²SCAN, with Bader's analysis of the density", "program": "our DFT code", "known_error": "In our tests on over 100 crystals, our DFT code's and VASP's mean charges of an element differed by 0.01 e in the median, and by about 0.3 e at most, in perchlorates, where our DFT code's match a calculation with all the electrons."}, "notes": ["Sites are numbered by element in the order of the structure's list, and are given only where an element's atoms differ by 0.05 e or more.", "A Bader charge is not an oxidation state: in a salt it's usually smaller, and in an alloy it also counts how the atoms share the space.", "Our own script averages the atoms' charges, and gives any maximum of the density on a bond between two like atoms of a non-metal or metalloid to those atoms.", "Electrons between the atoms, as in an electride, count as an atom's unless the density has a maximum there.", "The values leave out spin–orbit coupling."], "values": {"mean_charges_e": {"Hf": 2.24, "Mo": 1.14, "N": -1.69}, "charges_of_unlike_sites_e": {"N1": -1.75, "N2": -1.63}, "mean_basin_volumes_Å3": {"Hf": 10.4, "Mo": 12.2, "N": 10.4}}, "structure": {"cell": {"a": 5.481, "b": 3.025, "c": 10.459}, "sites": [["Hf", "4c", 0.0896, 0.25, 0.1521], ["Mo", "4c", 0.4297, 0.25, 0.9059], ["N", "4c", 0.1575, 0.25, 0.7564], ["N", "4c", 0.2809, 0.25, 0.5026]], "relaxed_in": "r²SCAN", "starting_structure": "a calculated one from the Alexandria database"}, "ground_state": {"method": "r²SCAN", "program": "our DFT code", "energy_above_hull_meV_per_atom": 15, "magnetic_order": "none"}, "run_times": {"this_property": ["Our DFT code, r²SCAN single point with Bader charges (16 atoms, 512 k-points): 17 s on 16 vCPUs (AMD EPYC)."]}}